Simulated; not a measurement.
{"formula": "V4MoMn5", "space_group": "P4/mmm", "property": "magnetic ordering temperature, exchange couplings and magnons", "method": {"name": "r²SCAN linear response, with a classical Monte Carlo", "program": "The DFT code and UppASD 6.0.2"}, "notes": ["The spins are turned slightly, with all the electrons free to relax, and the energy is mapped on E = −Σ J e·e over pairs of unit vectors, so a positive J favours parallel spins.", "The Curie–Weiss temperature is much rougher than an ordering temperature, and can have the wrong sign where couplings compete.", "A coupling's neighbours are the number of such pairs that an atom of its first site has, on average.", "An element's sites are numbered as they come in the structure.", "The remaining notes are on the crystal's structure and ground state.", "r²SCAN can give a metal moments that are too large, or that the real one lacks, and can choose the wrong order.", "r²SCAN's large moments on V made several metals' volumes over 5% too large in our tests."], "caution": "Some of these results are doubtful; see the notes after them.", "values": {"curie_temperature_K": 2450, "mean_field_temperature_K": 3610, "curie_weiss_temperature_K": -6400, "model_keeps_the_order": true, "magnon_bandwidth_meV": 918, "spin_wave_stiffness_meV_Å2": 6480, "exchange_stiffness_pJ_per_m": 50, "mean_spins_with_what_they_induce_μB": {"V1": 2.21, "V2": 2.32, "Mn1": 2.59, "Mn2": 1.99, "Mn3": 2.52}, "chief_couplings": [{"pair": "V1–Mn2", "distance_Å": 2.56, "neighbours": 4, "spins": "opposed", "J_meV": -136.2}, {"pair": "V2–Mn3", "distance_Å": 2.57, "neighbours": 4, "spins": "opposed", "J_meV": -158.4}, {"pair": "V2–Mn1", "distance_Å": 2.58, "neighbours": 4, "spins": "opposed", "J_meV": -156.0}, {"pair": "V1–Mn3", "distance_Å": 2.59, "neighbours": 4, "spins": "opposed", "J_meV": -153.9}, {"pair": "V1–V1", "distance_Å": 2.97, "neighbours": 4, "spins": "parallel", "J_meV": -66.6}, {"pair": "V2–V2", "distance_Å": 2.97, "neighbours": 4, "spins": "parallel", "J_meV": -66.2}, {"pair": "V2–V2", "distance_Å": 2.99, "neighbours": 1, "spins": "parallel", "J_meV": -60.2}, {"pair": "Mn2–Mn2", "distance_Å": 4.39, "neighbours": 4, "spins": "parallel", "J_meV": -10.0}]}, "structure": {"cell": {"a": 2.97, "c": 15.155}, "sites": [["V", "2g", 0, 0, 0.2036], ["V", "2g", 0, 0, 0.4012], ["Mo", "1a", 0, 0, 0], ["Mn", "1d", 0.5, 0.5, 0.5], ["Mn", "2h", 0.5, 0.5, 0.1065], ["Mn", "2h", 0.5, 0.5, 0.3031]], "relaxed_in": "r²SCAN", "starting_structure": "a calculated one from the Alexandria database"}, "ground_state": {"method": "r²SCAN", "program": "dft", "energy_above_hull_meV_per_atom": 52, "magnetic_order": "ferrimagnetic"}, "notes_on_the_results": {"notes": ["Its ordering temperature is far above any that has been measured, so it is probably much too high.", "In this calculation it is a metal. The moment on Mo (1.03 μB) counts as induced, and not as a spin. Induced moments are by Hirshfeld's partitioning.", "All of one atom's couplings add up to: V1 +943, V2 +1000, Mn1 +972, Mn2 +581, Mn3 +958 meV. In such a sum each counts as positive where it favours this order. The model fades them out between 12 and 24 Å, and each sum is of the faded ones, though the chief couplings are given whole. Couplings that aren't listed change these sums markedly. In the model, parallel spins lie 1240 meV per spin above this order, with the structure held.", "In the model this order is stable against every small turn, so no spiral, canting or other order lies lower.", "Couplings that oppose this order cancel 36% of those that favour it. The Monte Carlo's figure is sensitive to errors in that share. In a ferrimagnet the Curie–Weiss temperature describes only the susceptibility far above the transition, and says little about the transition itself.", "The magnons are from linear spin-wave theory without anisotropy. Their stiffness is the geometric mean of three principal values that run from 4800 to 7600 meV Å². The higher magnons would be broadened by the electrons' spin flips.", "The response is on a k-mesh of 648 points, with a smearing of 0.1 eV.", "A metal's distant couplings converge slowly. In our test on 142 metals of up to 16 atoms, by the force theorem, a k-mesh 1.5 times as fine, with the couplings faded out by 36 Å, changed the mean-field temperature by a median 1%. It changed those stiffnesses and magnon speeds that we would give as values by a median 3%, and one in ten by over 14%, and it reversed the order's stability against small turns in 9 of the metals."]}, "run_times": {"this_property": ["r²SCAN single point (10 atoms, 128 k-points, spin-polarised, light settings): 15 s on 4 vCPUs (Intel Xeon).", "r²SCAN single point with exchange couplings (10 atoms, 648 k-points, spin-polarised): 6.9 min on 8 vCPUs (Intel Xeon).", "UppASD, classical Heisenberg Monte Carlo temperature scan with the model's ground state and spin waves (9 spins and 17,655 couplings per cell, supercells of some thousands of spins): 29 min on 4 vCPUs (AMD EPYC).", "Together these used 2.9 vCPU-hours."]}}